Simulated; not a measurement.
{"series": "Ag in the voids of amorphous compounds that are half Ta", "what_changes": "the other half", "about": "These values are gathered from the members' own records, and the series may have further members that aren't given here. A pair of members is compared in the methods that have both. The methods disagree on it if two put it in opposite orders, each by more than any stated margin, and it's otherwise too close to tell if one is within that margin. Signs are counted likewise. A percentage is null where the mean size is within the margin. Agreement between methods doesn't show that they're right.", "quantities": [{"quantity": "the mean solution energy of an extra atom that was put into a void, against its element, in eV", "methods_and_checks": ["Plane-wave PAW DFT, on paths that a learned potential proposed, in cells of 100 to 120 atoms that learned potentials quenched. The other methods are single points on them, and PBEsol's and RPBE's are scaled to their own volumes. This missed its check. It rests on three loose measurements of Cu's activation energy, with a mark of 25% on average. The last probably includes the energy of solution, and our mean top over the element is 58% under it. We found no value that we could use for amorphous Ta–N, Ta–Si–N, Ti–Si–N, W–N or a carbide. In 32 scored cases in metallic glasses the same barrier was on average 53% off, and too low in all. So these single hops' barriers and rates shouldn't be taken for those of long-range diffusion. No solution energy was checked. Sites differ, so in nitrides and carbides a case's mean solution energy has a standard error of about 0.24 eV (34% of its typical size), and its mean barrier one of 0.23 eV (18%). In other hosts those are 0.16 eV (26%) and 0.18 eV (16%)."], "members": [{"member": "amorphous TaC", "note": "Its record has doubts on 3 of 6 places.", "r²SCAN": 1.08, "PBEsol": 0.59, "RPBE": 1.09}, {"member": "amorphous Ta₅₀C₂₅N₂₅", "note": "In 1 of 6 places it took a host atom's site. Its record has doubts on 2 of 6 places.", "PBEsol": 1.41, "RPBE": 1.75}, {"member": "amorphous TaN", "note": "In 1 of 6 places it took a host atom's site. Its record has doubts on 2 of 6 places.", "r²SCAN": 1.61, "PBEsol": 1.37, "RPBE": 1.69}, {"member": "amorphous Ta₅₀N₃₂O₁₈", "note": "Its record has doubts on 2 of 6 places.", "PBEsol": 1.78, "RPBE": 2.13}]}, {"quantity": "the mean barrier of the lowest single hop that was found from where it came to rest, in eV", "methods_and_checks": ["Plane-wave PAW DFT, on paths that a learned potential proposed, in cells of 100 to 120 atoms that learned potentials quenched. The other methods are single points on them, and PBEsol's and RPBE's are scaled to their own volumes. This missed its check. It rests on three loose measurements of Cu's activation energy, with a mark of 25% on average. The last probably includes the energy of solution, and our mean top over the element is 58% under it. We found no value that we could use for amorphous Ta–N, Ta–Si–N, Ti–Si–N, W–N or a carbide. In 32 scored cases in metallic glasses the same barrier was on average 53% off, and too low in all. So these single hops' barriers and rates shouldn't be taken for those of long-range diffusion. No solution energy was checked. Sites differ, so in nitrides and carbides a case's mean solution energy has a standard error of about 0.24 eV (34% of its typical size), and its mean barrier one of 0.23 eV (18%). In other hosts those are 0.16 eV (26%) and 0.18 eV (16%)."], "members": [{"member": "amorphous TaC", "note": "Its record has doubts on 3 of 6 places.", "r²SCAN": 1.63, "PBEsol": 1.72, "RPBE": 1.56}, {"member": "amorphous Ta₅₀C₂₅N₂₅", "note": "In 1 of 6 places it took a host atom's site. Its record has doubts on 2 of 6 places.", "r²SCAN": 1.85, "PBEsol": 1.79, "RPBE": 1.68}, {"member": "amorphous TaN", "note": "In 1 of 6 places it took a host atom's site. Its record has doubts on 2 of 6 places.", "r²SCAN": 3.24, "PBEsol": 3.14, "RPBE": 2.93}, {"member": "amorphous Ta₅₀N₃₂O₁₈", "note": "Its record has doubts on 2 of 6 places.", "r²SCAN": 1.05, "PBEsol": 0.93, "RPBE": 0.99}], "agreement": {"margin": 0.05, "all methods": {"on_each_member's_sign": {"agree": 4, "disagree": 0}, "on_each_pair's_order": {"agree": 6, "disagree": 0}}, "PBEsol against r²SCAN": {"on_each_member's_sign": {"agree": 4, "disagree": 0}, "on_each_pair's_order": {"agree": 6, "disagree": 0}, "mean_difference": -0.0475, "mean_absolute_difference_as_percent_of_the_mean_size": 4.8, "mean_absolute_difference_in_changes_between_members_as_percent_of_their_mean_size": 9.9}, "RPBE against r²SCAN": {"on_each_member's_sign": {"agree": 4, "disagree": 0}, "on_each_pair's_order": {"agree": 6, "disagree": 0}, "mean_difference": -0.153, "mean_absolute_difference_as_percent_of_the_mean_size": 7.9, "mean_absolute_difference_in_changes_between_members_as_percent_of_their_mean_size": 12.5}}}, {"quantity": "the mean energy at that hop's top, against the guest's element, in eV", "methods_and_checks": ["Plane-wave PAW DFT, on paths that a learned potential proposed, in cells of 100 to 120 atoms that learned potentials quenched. The other methods are single points on them, and PBEsol's and RPBE's are scaled to their own volumes. This missed its check. It rests on three loose measurements of Cu's activation energy, with a mark of 25% on average. The last probably includes the energy of solution, and our mean top over the element is 58% under it. We found no value that we could use for amorphous Ta–N, Ta–Si–N, Ti–Si–N, W–N or a carbide. In 32 scored cases in metallic glasses the same barrier was on average 53% off, and too low in all. So these single hops' barriers and rates shouldn't be taken for those of long-range diffusion. No solution energy was checked. Sites differ, so in nitrides and carbides a case's mean solution energy has a standard error of about 0.24 eV (34% of its typical size), and its mean barrier one of 0.23 eV (18%). In other hosts those are 0.16 eV (26%) and 0.18 eV (16%)."], "members": [{"member": "amorphous TaC", "note": "Its record has doubts on 3 of 6 places.", "r²SCAN": 2.71, "PBEsol": 2.31, "RPBE": 2.65}, {"member": "amorphous Ta₅₀C₂₅N₂₅", "note": "In 1 of 6 places it took a host atom's site. Its record has doubts on 2 of 6 places.", "r²SCAN": 3.59, "PBEsol": 3.2, "RPBE": 3.43}, {"member": "amorphous TaN", "note": "In 1 of 6 places it took a host atom's site. Its record has doubts on 2 of 6 places.", "r²SCAN": 4.85, "PBEsol": 4.51, "RPBE": 4.62}, {"member": "amorphous Ta₅₀N₃₂O₁₈", "note": "Its record has doubts on 2 of 6 places.", "r²SCAN": 2.88, "PBEsol": 2.7, "RPBE": 3.13}], "agreement": {"margin": 0.05, "all methods": {"on_each_member's_sign": {"agree": 4, "disagree": 0}, "on_each_pair's_order": {"agree": 6, "disagree": 0}}, "PBEsol against r²SCAN": {"on_each_member's_sign": {"agree": 4, "disagree": 0}, "on_each_pair's_order": {"agree": 6, "disagree": 0}, "mean_difference": -0.327, "mean_absolute_difference_as_percent_of_the_mean_size": 9.3, "mean_absolute_difference_in_changes_between_members_as_percent_of_their_mean_size": 10.0}, "RPBE against r²SCAN": {"on_each_member's_sign": {"agree": 4, "disagree": 0}, "on_each_pair's_order": {"agree": 6, "disagree": 0}, "mean_difference": -0.05, "mean_absolute_difference_as_percent_of_the_mean_size": 5.0, "mean_absolute_difference_in_changes_between_members_as_percent_of_their_mean_size": 21.6}}}]}